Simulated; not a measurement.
{"formula": "CsLiTcBr6", "space_group": "P312", "property": "relaxed structure and formation energy", "method": {"name": "r²SCAN+rVV10", "program": "dft"}, "notes": ["A learned potential took the relaxation's first steps, and DFT finished it. No distortion of lower symmetry was looked for, except any that an order of spins or orbitals brings, so the crystal may be unstable against one.", "The hull is built from a list of measured and predicted phases of these elements, in the same method. Most of those were relaxed by a learned potential and then loosely by DFT, which in a few left the potential's cell as it was.", "In our tests the cohesive energies of 22 transition metals missed by 0.4 eV per atom on average, and a compound carries its elements' errors in proportion.", "The density takes Tc's mass number as 98.", "The formation energy is relative to bcc Cs, bcc Li, hcp Tc and solid Br₂.", "Our list of phases has no other structure of this formula, so none was compared.", "Technetium has no stable isotope, so this crystal is radioactive.", "Its gap is called direct or indirect in the zone of the magnetic cell, which is twice as large as the crystal's primitive cell and folds its bands.", "Without a U, the gap in r²SCAN+rVV10 of a compound with moments on an open d shell can be several times too narrow.", "r²SCAN+rVV10 can choose the wrong magnetic order, or give one to a crystal that really has none."], "values": {"formation_energy_eV_per_atom": -1.161, "energy_above_hull_meV_per_atom": 81, "cohesive_energy_eV_per_atom": 3.15, "band_gap_eV": 1.95, "gap_is_direct": true, "least_direct_gap_eV": 1.95, "density_g_per_cm3": 3.76, "volume_Å3_per_atom": 35.2, "magnetic_order": "antiferromagnetic", "kind_of_order_is_decided_in_this_method": true, "net_moment_μB_per_formula_unit": 0.0, "dimensions_of_bonding": 3, "is_polar": false, "nearest_neighbours_Å": {"Tc–Br": 2.52, "Li–Br": 2.68, "Cs–Br": 3.56}, "neighbours": {"Cs": "6 Br at 3.56 Å", "Li": "6 Br at 2.68 Å [LiBr₆ octahedron, angles 81 to 94°]", "Tc": "6 Br at 2.52 Å [TcBr₆ octahedron, angles 87 to 94°]", "Br": "1 Tc at 2.52 Å, 1 Li at 2.68 Å and 1 Cs at 3.56 Å"}, "shortest_distances_of_other_pairs_Å": {"Li–Tc": 3.87}, "lowest_mixture_of_other_formulas": [{"formula": "Cs2TcBr6", "space_group": "Fm-3m", "share_of_atoms": 0.5, "formation_energy_eV_per_atom": -1.366, "structure_is_by_analogy": true}, {"formula": "Li2TcBr6", "space_group": "R-3", "share_of_atoms": 0.5, "formation_energy_eV_per_atom": -1.119, "structure_is_from": "our own calculations"}], "energy_above_that_mixture_meV_per_atom": 81}, "structure": {"cell": {"a": 6.707, "c": 8.13}, "sites": [["Cs", "1a", 0, 0, 0], ["Li", "1d", "1/3", "2/3", 0.5], ["Tc", "1f", "2/3", "1/3", 0.5], ["Br", "6l", 0.3699, 0.0184, 0.6796]], "relaxed_in": "r²SCAN+rVV10", "before_relaxation": {"source": "a calculated one from the Alexandria database", "space_group": "P312", "cell": {"a": 6.92, "c": 8.18}, "sites": [["Cs", "1a", 0, 0, 0], ["Li", "1d", "1/3", "2/3", 0.5], ["Tc", "1f", "2/3", "1/3", 0.5], ["Br", "6l", 0.3802, 0.0226, 0.6797]]}}, "notes_on_the_results": {"notes": ["Through its 6 Br, Li shares edges with 3 Tc. Through its 6 Br, Tc shares edges with 3 Li. That count leaves out Cs."], "on_the_method": {"known_error": "On compounds with a large volume per atom in our tests, it missed measured formation enthalpies by 0.06 eV per atom and volumes by 1.7% on average. Its competing phases and elements may have used any of our builds. Put on one zero, their energies agreed within 0.13 meV per atom in nine of ten, but about one magnetic run in fifty ended in another state."}}, "run_times": {"relaxation_and_ground_state": ["The learned potential PET-MAD, first guess at the structure, which DFT may not use (9 atoms): 11 s on 4 vCPUs (Intel Xeon).", "r²SCAN+rVV10 single point, 7 runs: from 6 s (9 atoms, 3×3×3 k-mesh, light settings) to 19 s (18 atoms, 12 k-points, spin-polarised, light settings) on 4 vCPUs (Intel Xeon), summing to 1.8 min.", "r²SCAN+rVV10 relaxation, 4 runs (spin-polarised): from 9 s (9 atoms, 48 k-points, 6 steps) to 40 s (18 atoms, 96 k-points, 2 steps) on 16 vCPUs (Intel Xeon), summing to 85 s.", "r²SCAN+rVV10 single point with band energies, 2 runs (18 atoms, 96 k-points, spin-polarised): 58 s (bands at 48 k-points) and 2.0 min (bands at 50 k-points) on 16 vCPUs (Intel Xeon).", "Together these used 77 vCPU-minutes."]}}